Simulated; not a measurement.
{"formula": "La4Rh7Bi6", "space_group": "Im-3m", "property": "plasma frequency and Fermi velocity", "method": {"name": "r²SCAN", "program": "The DFT code and BoltzTraP2 26.3.1", "known_error": "In our tests on 28 metals, its plasma frequencies missed the measured ones by 13% in the median and were mostly too high, most of all in the magnets Fe and FeSn, at 1.7 and 2.6 times the measured."}, "notes": ["BoltzTraP2 interpolated the bands from 70 irreducible k-points. The sums over the Fermi surface are at 300 K, without spin–orbit coupling. The plasma frequency is Drude's, unscreened. All electrons are taken to have one mean free path λ, which isn't calculated. Correlations that make electrons heavier are left out."], "structure": {"cell": {"a": 9.157}, "sites": [["La", "8c", 0.25, 0.25, 0.25], ["Rh", "2a", 0, 0, 0], ["Rh", "12d", 0.25, 0, 0.5], ["Bi", "12e", 0.3199, 0, 0]], "relaxed_in": "r²SCAN", "starting_structure": "a calculated one from the Alexandria database"}, "values": {"plasma_frequency_eV": 2.44, "rms_fermi_velocity_1e5_m_per_s": 3.02, "resistivity_times_mean_free_path_1e-16_ohm_m2": 25.7}, "ground_state": {"method": "r²SCAN", "program": "dft", "energy_above_hull_meV_per_atom": 16, "magnetic_order": "none"}, "notes_on_the_results": {"notes": ["On their own k-mesh, these sums have 0.56 states per eV and atom at the Fermi level."]}, "run_times": {"this_property": ["r²SCAN single point with band energies (17 atoms, 5×5×5 k-mesh, bands at 16 k-points): 21 s on 4 vCPUs (Intel Xeon).", "r²SCAN single point with band energies, 4 runs (17 atoms, 5×5×5 k-mesh): from 9 s (bands at 34 k-points) to 49 s (bands at 320 k-points) on 16 vCPUs (AMD EPYC), summing to 2.0 min.", "BoltzTraP2, band interpolation and Boltzmann transport, 3 runs (17 atoms, 6 bands): from 3 s (70 irreducible k-points) to 4 s (34 irreducible k-points) on 4 vCPUs (AMD EPYC), summing to 11 s.", "Together these used 34 vCPU-minutes."]}}